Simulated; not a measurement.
{"property": "XPS core-level shifts at a defect", "host": "In₀.₅Ga₀.₅As, with In and Ga in alternate (001) planes (the real alloy is mostly random)", "formula": "InGaAs2", "space_group": "P-4m2", "defect": "Te on a site of As next to a vacancy of As", "symbol": "Te_As–v_As(0)", "charge": 0, "series": ["Core-level shifts of Te in In₀.₅Ga₀.₅As, with In and Ga in alternate (001) planes (the real alloy is mostly random)", "Core-level shifts of the host's atoms around a guest on a site of As next to a vacancy of As in In₀.₅Ga₀.₅As, with In and Ga in alternate (001) planes (the real alloy is mostly random)"], "method": "Every value is calculated by DFT, and not measured, in the plane-wave PAW program VASP 6.6.1. The cell has 216 sites, on a lattice from r²SCAN in our DFT code, with one mean-value k-point, a cutoff of 410 eV, a finer grid for the density than usual and the PAW files As_GW, Ga_GW, In and Te_GW. The In that gets a hole has In_d instead, whose d shell is in the valence, both with the hole and without, but not in the relaxation or the table of atoms. The start is the lowest state of this charge in an earlier search of many sites, shapes and spins, in r²SCAN and HSE06. Its relaxation is in the meta-GGA r²SCAN, as a closed shell. That state's bonds, charges and core levels are used to choose at most three atoms, within 5.5 Å of the defect. On that structure, r²SCAN, the screened hybrid HSE06 and the GGA PBEsol give each one's binding energy as the difference of two total energies (ΔSCF), without and with a whole core hole. Its electron leaves the cell, the valence electrons relax, and the atoms and the other core electrons are held. The hole has no spin, and there is no spin–orbit coupling. Such an energy holds a constant of the PAW file, so only its shift is given, from a reference in the same supercell. Our own code aligns each cell with the perfect one by its far atoms' core levels, and takes out the potential of a charged defect's images, as Kumagai and Oba's point charges (Phys. Rev. B 89, 195205) in the crystal's calculated static permittivity. Bader charges are from critic2, with the smooth valence density summed in the whole density's basins, so they can differ from all-electron ones. The warm-ups start from neutral atoms' density, which in a charged cell draws a harmless warning from VASP's mixer (BRMIX).", "definitions": "A positive shift is to a higher binding energy. It's that between two peaks of one sample, with one Fermi level, in the limit of few defects. A defect that moves the Fermi level also moves all the peaks together, which isn't counted. A charged defect's own potential is counted, with no screening by free carriers or by a nearby defect of the other sign. The initial-state part is from the Kohn–Sham core level in the ground state, and the screening part is the rest, which is negative where the electrons screen the hole better than at the reference. The final state is the one that an SCF with a closed shell reached, and there are no satellites, widths or intensities. Few atoms lie beside a dilute defect, so a shift doesn't show that its peak could be seen. A small v is a vacancy.", "lab_check": "This method missed its lab check, whose mark was a mean miss of 25%. On 36 shifts of a host's atom with one or two known bonds changed, r²SCAN's mean miss was 0.63 eV, or 56% of the measured shifts' mean size (59% in HSE06 and 52% in PBEsol). Of the 34 that were measured at 0.3 eV or more, it gave 33 the right sign and 1 almost no shift, but it gave the smaller shift of Si–H in silicon the wrong sign. All are lines of O, C, Si, Ge or As, so no metal's line was checked, and none was measured at a lone defect in a bulk crystal. They are of the same bond at a surface, at an interface or in a film, where its strain, screening and charge differ. Our shift was too large in 13 of the 14 where our defect was charged (mostly O–H), and too small in 15 of the 22 where it was neutral. On 6 shifts between two forms of a guest, mostly in heavily doped or implanted samples, r²SCAN's mean miss was 2.55 eV (89%), with every sign right. Most of that miss is from two shifts in SiO₂ between forms of opposite charge, which it made about 2.5 times too large.", "known_error": "In our tests in r²SCAN, a cell about twice as large moved 35 shifts at 16 charged defects by a mean 0.02 eV (1.5% of their mean size) and at most 0.08, and 12 shifts at 6 neutral ones by a mean 0.04 eV (6%) and at most 0.15, at a deep defect in silicon. A cutoff of 600 eV with harder PAW files for the light elements moved 20 shifts by a mean 0.01 eV (0.7%). Like atoms' core levels in the perfect cells differ by up to 0.04 eV, and mostly by under 0.01, so a shift of under 0.1 eV means little. Searching 61 defects again, with three times the random moves, found a lower state at 7 of their 183 stable charges (4%).", "notes": ["With one k-point, atoms that should be alike beside a deep defect in silicon can differ in their places and shifts, and the most shifted of them is the one given. This host's narrow gap probably gives it the same error.", "This PAW file for As freezes the shallow 3d shell that holds the hole, which can put its shifts off, above all beside O or F. "], "lines": [{"line": "Te 3d", "atom": "Te2", "which": "the defect's own Te", "neighbours_in_r²SCAN": "2 Ga at 2.70 Å and 2 In at 2.81 to 3.43 Å", "Bader_charge_in_r²SCAN_e": -0.51, "against": "the line of Te_As(+1) in the same crystal", "shift_eV": {"r²SCAN": -0.56, "HSE06": -0.58, "PBEsol": -0.52}, "agreement_between_methods": "The three methods agree on the sign. They span 0.06 eV, or 11% of their mean size.", "parts_in_r²SCAN_eV": {"initial_state": -0.55, "screening": -0.01}, "alignment_and_images_included_in_r²SCAN_eV": -0.2, "reference_sites_in_r²SCAN": [{"neighbours": "2 Ga at 2.73 Å and 2 In at 2.85 Å", "Bader_charge_e": -0.53}]}, {"line": "In 3d", "atom": "In1", "which": "part of the defect itself, on no site of In's own or sharing one", "neighbours_in_r²SCAN": "1 Ga at 2.71 Å, 2 As at 2.80 to 2.82 Å, 1 In at 2.94 Å and 1 Te at 3.43 Å", "Bader_charge_in_r²SCAN_e": 0.43, "against": "the line of In in the perfect crystal", "shift_eV": {"r²SCAN": -0.19, "HSE06": -0.18, "PBEsol": -0.18}, "agreement_between_methods": "The three methods agree on the sign. They span 0.01 eV, or 5% of their mean size.", "parts_in_r²SCAN_eV": {"initial_state": -0.01, "screening": -0.18}, "alignment_and_images_included_in_r²SCAN_eV": -0.01, "reference_sites_in_r²SCAN": [{"neighbours": "4 As at 2.63 Å", "Bader_charge_e": 0.71}]}, {"line": "As 3d", "atom": "As18", "which": "of the As at and around the defect, the one with the largest initial-state shift, which is on or near a site of its own, 4.0 Å from the nearest part of the defect", "neighbours_in_r²SCAN": "2 Ga at 2.43 to 2.47 Å and 2 In at 2.62 Å", "Bader_charge_in_r²SCAN_e": -0.7, "against": "the line of As in the perfect crystal", "shift_eV": {"r²SCAN": -0.29, "HSE06": -0.31, "PBEsol": -0.26}, "agreement_between_methods": "The three methods agree on the sign. They span 0.05 eV, or 17% of their mean size.", "parts_in_r²SCAN_eV": {"initial_state": -0.27, "screening": -0.02}, "alignment_and_images_included_in_r²SCAN_eV": -0.01, "reference_sites_in_r²SCAN": [{"neighbours": "2 Ga at 2.48 Å and 2 In at 2.63 Å", "Bader_charge_e": -0.69}]}], "structure_in_r²SCAN": {"shape": "One In lies between the sites, with 1 Ga at 2.71 Å, 2 As at 2.80 to 2.82 Å, 1 In at 2.94 Å and 1 Te at 3.43 Å. One Te lies on a 4-fold site of As, with 2 Ga at 2.70 Å and 2 In at 2.81 to 3.43 Å. A 4-fold site of In is empty, 1.36 Å from the In and 2.36 Å from the Te. A 4-fold site of As is empty, 1.48 Å from the In and 4.12 Å from the Te. The two empty sites are 2.62 Å apart. Those two atoms are 3.43 Å apart.", "largest_force_eV_per_Å": 0.03, "triplet_above_the_closed_shell_at_this_structure_and_k_point_eV": 0.88, "references": {"Te_As(+1)": "One Te lies on a 4-fold site of As, with 2 Ga at 2.73 Å and 2 In at 2.85 Å."}, "primitive_cell_Å": ["4.1530 0.0000 0.0000", "0.0000 4.1530 0.0000", "0.0000 0.0000 5.9224"], "supercell_matrix": [[3, -3, 0], [3, 3, 0], [0, 0, 3]], "nearest_image_Å": 17.6}, "run_times": ["r²SCAN relaxation in VASP, with core levels and a triplet's single point, 2 runs (215 to 216 atoms): 1,347 to 1,507 s each on 16 vCPUs (Intel Xeon).", "r²SCAN relaxation of the perfect cell in VASP, with core levels (216 atoms): 1,506 s on 16 vCPUs (AMD EPYC).", "r²SCAN single point in VASP, and its Bader charges in critic2, 3 runs (215 to 216 atoms): 838 to 1,230 s each on 16 vCPUs (AMD EPYC, Intel Xeon).", "r²SCAN single points without a core hole and with each, in VASP, from a semilocal warm-up, 5 runs (215 to 216 atoms): 1,099 to 3,448 s each on 16 vCPUs (AMD EPYC).", "HSE06 single point without a core hole, in VASP, from a semilocal warm-up, 5 runs (215 to 216 atoms): 1,997 to 3,449 s each on 16 vCPUs (AMD EPYC, Intel Xeon).", "HSE06 single point with a core hole, in VASP, from a semilocal warm-up, 6 runs (215 to 216 atoms): 2,102 to 3,777 s each on 16 vCPUs (AMD EPYC, Intel Xeon).", "PBEsol single points without a core hole and with each, in VASP, from a semilocal warm-up, 5 runs (215 to 216 atoms): 505 to 1,661 s each on 16 vCPUs (AMD EPYC, Intel Xeon).", "PBEsol single point without a core hole, in VASP, from a semilocal warm-up (216 atoms): 262 s on 16 vCPUs (AMD EPYC)."]}